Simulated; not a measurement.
{"formula": "MnFe3P4", "space_group": "Pm", "property": "magnetic moments under pressure", "method": {"name": "r²SCAN, from cells of slightly less and more volume with the shape and atoms relaxed, at 0 K", "program": "dft", "known_error": "In our tests of r²SCAN on three strongly magnetic metals, the net moment's fall with pressure was within 12% of the measured one in two of them, but three times too small in YFe₂, and in 29 crystals whose d ln m/d ln V was 1 or more, another meta-GGA found no magnetic order in half, and typically differed by a factor of two in the rest."}, "notes": ["The remaining notes are on the crystal's structure and ground state.", "r²SCAN puts the magnetic metals Cr, Fe and Co too low in energy beside many of their compounds, so one that has been made can seem unstable, most of all where that element is among its competing phases.", "r²SCAN can give a metal moments that are too large, or that the real one lacks, and can choose the wrong order."], "structure": {"cell": {"a": 5.172, "b": 3.095, "c": 5.765, "beta": 90.12}, "sites": [["Mn", "1a", 0, 0, 0], ["Fe", "1a", 0.4982, 0, 0.0988], ["Fe", "1b", 0.4961, 0.5, 0.5024], ["Fe", "1b", 0.9963, 0.5, 0.6019], ["P", "1a", 0.1919, 0, 0.3703], ["P", "1a", 0.686, 0, 0.7291], ["P", "1b", 0.3109, 0.5, 0.8674], ["P", "1b", 0.802, 0.5, 0.2345]], "relaxed_in": "r²SCAN", "starting_structure": "a calculated one from the Open Quantum Materials Database"}, "values": {"log_moment_slope_with_log_volume": 2.99, "hydrostatic_bulk_modulus_GPa": 155}, "ground_state": {"method": "r²SCAN", "program": "dft", "energy_above_hull_meV_per_atom": 23, "magnetic_order": "antiferromagnetic"}, "notes_on_the_results": {"notes": ["With 2% less and more volume (steps of 0.02 in ln V), and the shape and atoms relaxed, in the same magnetic order, the pressure changes by +3.31 and −2.88 GPa, which is a bulk modulus of 155 GPa. Each 1% of volume changes a by 0.26%, b by 0.49% and c by 0.25%, and the angles too.", "The integral of the spin density's size, which is 0.74 μB per atom, changes by −5.81% when squeezed and by +6.14% when stretched, so d ln m/d ln V is 2.99."]}, "run_times": {"this_property": ["r²SCAN relaxation in a fixed cell, 9 runs (16 atoms, 462 k-points, spin-polarised): from 70 s (2 steps) to 1.8 min (4 steps) on 16 vCPUs (AMD EPYC), summing to 13 min."]}}